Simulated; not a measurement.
{"formula": "K2PtTeS", "space_group": "Imm2", "property": "orbital make-up of the electronic states", "method": {"name": "r²SCAN+rVV10, with Löwdin's projections of the states", "program": "our DFT code", "known_error": "In our tests on 61 crystals, our DFT code and VASP agreed within 0.05 eV on a centre and 1 point on a share nine times in ten, but another choice of orbitals often changes a share by 10 to 60% of itself, and typically moves a centre by 0.1 eV, or by 0.3 for an early metal's d and 0.7 for a metal's p."}, "notes": ["Our DFT code projects the states on free atoms' orbitals, made orthogonal by Löwdin's method, and our own script averages over energy, so counts and shares are approximate.", "A shell's centre is the mean energy of the middle 80% of its filled states, over all its element's atoms, and its marks are the means around their 10% and 90% points. Its count includes its share of the bonds, so a formally empty shell has one too.", "Energies are from the valence-band top, and states are counted down to −12 eV, or −17 for K 3p, Te 5s, Te 5p and S 3p. A shell may have gaps between its marks, so its centre is a mean and needn't be a level. Weight in a distant band can pull a mark far out, and the centre too.", "The shares of the highest filled and the lowest empty state are means over any states that are degenerate with them. Those within 0.3 eV can differ, since a flatter band nearby can outweigh that state.", "The rest of the states lies in shells that aren't named, such as most elements' outer s, or in no orbital, as between the atoms. Most metals' empty p shells aren't projected on, so their neighbours' counts and shares take in part of that weight.", "These states are calculated without spin–orbit coupling, which would split Pt 5d and Te 5p.", "The remaining notes are on the crystal's structure and ground state.", "The gap in r²SCAN+rVV10 is typically 20 to 30% too narrow, by our tests.", "With spin–orbit coupling a gap in r²SCAN+rVV10 is usually too narrow, so it needn't be nearer the real one than the gap without."], "values": {"filled_shells": {"K 3p": {"electrons_per_atom": 6.0, "centre_eV": -14.13, "lower_mark_eV": -14.3, "upper_mark_eV": -14.0}, "Pt 5d": {"electrons_per_atom": 8.9, "centre_eV": -2.5, "lower_mark_eV": -4.7, "upper_mark_eV": -0.7}, "Te 5s": {"electrons_per_atom": 1.8, "centre_eV": -10.98, "lower_mark_eV": -11.5, "upper_mark_eV": -8.4}, "Te 5p": {"electrons_per_atom": 4.7, "centre_eV": -2.4, "lower_mark_eV": -4.8, "upper_mark_eV": -0.5}, "S 3p": {"electrons_per_atom": 4.9, "centre_eV": -2.66, "lower_mark_eV": -5.0, "upper_mark_eV": -0.5}}, "shares_within_0.3_eV_of_the_valence_band_top_percent": {"Pt 5d": 41, "Te 5p": 28, "S 3p": 26, "the rest": 6}, "shares_within_0.3_eV_of_the_conduction_band_bottom_percent": {"Pt 5d": 35, "Te 5p": 23, "S 3p": 18, "Te 5s": 4, "the rest": 20}, "shares_of_the_highest_filled_state_percent": {"Pt 5d": 41, "S 3p": 30, "Te 5p": 26, "the rest": 3}, "shares_of_the_lowest_empty_state_percent": {"Pt 5d": 36, "Te 5p": 20, "S 3p": 17, "Te 5s": 5, "the rest": 22}}, "structure": {"cell": {"a": 3.77, "b": 9.847, "c": 7.469}, "sites": [["K", "4d", 0, 0.1945, 0], ["Pt", "2a", 0, 0, 0.4496], ["Te", "2b", 0, 0.5, 0.1914], ["S", "2b", 0, 0.5, 0.748]], "relaxed_in": "r²SCAN+rVV10", "starting_structure": "a calculated one from the Open Quantum Materials Database"}, "ground_state": {"method": "r²SCAN+rVV10", "program": "our DFT code", "energy_above_hull_meV_per_atom": 43, "magnetic_order": "none"}, "notes_on_the_results": {"notes": ["The highest energy at which K 3p holds most of the states is −13.95 eV, and the next band begins 0.80 eV above that."]}, "run_times": {"this_property": ["Our DFT code, r²SCAN+rVV10 single point with density of states (5 atoms, 8×8×8 k-mesh, 17×17×17 k-mesh for the density of states): 66 s on 16 vCPUs (Intel Xeon)."]}}